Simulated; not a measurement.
{"series": "Responses to fields and strains: HfO2 with n Ba on cation sites and n anion vacancies, in a cell of 32 formula units, as a (001) film at +2% strain", "what_changes": "the number n", "about": "These values are gathered from the members' own records, and the series may have further members that aren't given here. A pair of members is compared in the methods that have both. The methods disagree on it if two put it in opposite orders, each by more than any stated margin, and it's otherwise too close to tell if one is within that margin. Signs are counted likewise. A percentage is null where the mean size is within the margin. Agreement between methods doesn't show that they're right.", "quantities": [{"quantity": "the polar phase's static permittivity normal to the film", "methods_and_checks": ["DFT, for one domain at 0 K, from structures that the learned potential PET-MAD proposed. Each functional has its own relaxations. Against measurements, the static permittivity of stress-free cells in r²SCAN+rVV10 had errors of −31 to +145% (8 values) in HfO2 and its alloys and −11 to +27% (6 values) in ZrO2 and its alloys."], "members": [{"member": "n = 0 (Hf32O64)", "r²SCAN+rVV10": 23.1, "r²SCAN": 24.3, "PBEsol": 24.2, "LDA": 22.4}, {"member": "n = 1 (Hf31BaO63)", "r²SCAN+rVV10": 24.6, "r²SCAN": 26.6, "PBEsol": 25.9, "LDA": 23.6}, {"member": "n = 2 (Hf30Ba2O62)", "r²SCAN+rVV10": 25.5, "r²SCAN": 27.5, "PBEsol": 27.1, "LDA": 24.6}], "agreement": {"margin": 0.2, "all methods": {"on_each_member's_sign": {"agree": 3, "disagree": 0}, "on_each_pair's_order": {"agree": 3, "disagree": 0}}, "r²SCAN against r²SCAN+rVV10": {"on_each_member's_sign": {"agree": 3, "disagree": 0}, "on_each_pair's_order": {"agree": 3, "disagree": 0}, "mean_difference": 1.73, "mean_absolute_difference_as_percent_of_the_mean_size": 7.1, "mean_absolute_difference_in_changes_between_members_as_percent_of_their_mean_size": 33.3}, "PBEsol against r²SCAN+rVV10": {"on_each_member's_sign": {"agree": 3, "disagree": 0}, "on_each_pair's_order": {"agree": 3, "disagree": 0}, "mean_difference": 1.33, "mean_absolute_difference_as_percent_of_the_mean_size": 5.5, "mean_absolute_difference_in_changes_between_members_as_percent_of_their_mean_size": 20.8}, "LDA against r²SCAN+rVV10": {"on_each_member's_sign": {"agree": 3, "disagree": 0}, "on_each_pair's_order": {"agree": 3, "disagree": 0}, "mean_difference": -0.867, "mean_absolute_difference_as_percent_of_the_mean_size": 3.6, "mean_absolute_difference_in_changes_between_members_as_percent_of_their_mean_size": 12.5}}}, {"quantity": "the polar phase's e33, in C/m²", "methods_and_checks": ["DFT, for one domain at 0 K, from structures that the learned potential PET-MAD proposed. Each functional has its own relaxations. Signs are for an axis along the polarisation, as counted from the fluorite structure. This quantity wasn't checked against measurements in HfO2 or ZrO2."], "members": [{"member": "n = 0 (Hf32O64)", "r²SCAN+rVV10": -2.03, "r²SCAN": -2.03, "PBEsol": -1.98, "LDA": -2.03}, {"member": "n = 1 (Hf31BaO63)", "r²SCAN+rVV10": -2.09, "r²SCAN": -2.34, "PBEsol": -2.05, "LDA": -2.03}, {"member": "n = 2 (Hf30Ba2O62)", "r²SCAN": -2.21, "PBEsol": -2.14, "LDA": -2.1}]}, {"quantity": "the polar phase's d33 with its plane clamped, in pm/V", "methods_and_checks": ["DFT, for one domain at 0 K, from structures that the learned potential PET-MAD proposed. Each functional has its own relaxations. Signs are for an axis along the polarisation, as counted from the fluorite structure. This quantity wasn't checked against measurements in HfO2 or ZrO2."], "members": [{"member": "n = 0 (Hf32O64)", "r²SCAN+rVV10": -5.47, "r²SCAN": -5.44, "PBEsol": -5.57, "LDA": -5.54}, {"member": "n = 1 (Hf31BaO63)", "r²SCAN+rVV10": -6.07, "r²SCAN": -7.08, "PBEsol": -6.26, "LDA": -5.91}, {"member": "n = 2 (Hf30Ba2O62)", "r²SCAN": -7.42, "PBEsol": -7.43, "LDA": -6.7}]}, {"quantity": "the monoclinic phase's static permittivity normal to the film, with its long axis (when stress-free) in the film's plane and its twofold axis in the film's plane", "methods_and_checks": ["DFT, for one domain at 0 K, from structures that the learned potential PET-MAD proposed. Each functional has its own relaxations. Against measurements, the static permittivity of stress-free cells in r²SCAN+rVV10 had errors of −31 to +145% (8 values) in HfO2 and its alloys and −11 to +27% (6 values) in ZrO2 and its alloys."], "members": [{"member": "n = 0 (Hf32O64)", "r²SCAN+rVV10": 19.7, "r²SCAN": 20.2, "PBEsol": 20.9, "LDA": 20.0}, {"member": "n = 1 (Hf31BaO63)", "r²SCAN+rVV10": 19.6, "r²SCAN": 20.1, "PBEsol": 20.8, "LDA": 19.8}, {"member": "n = 2 (Hf30Ba2O62)", "note": "In r²SCAN+rVV10 the monoclinic cell lies 25% of the way from the pure phase to the tetragonal phase, so its permittivity can be far from an undistorted one's.", "r²SCAN+rVV10": 21.6, "r²SCAN": 22.4, "PBEsol": 22.3, "LDA": 21.0}], "agreement": {"margin": 0.2, "all methods": {"on_each_member's_sign": {"agree": 3, "disagree": 0}, "on_each_pair's_order": {"agree": 2, "disagree": 0, "too_close_to_tell": 1}}, "r²SCAN against r²SCAN+rVV10": {"on_each_member's_sign": {"agree": 3, "disagree": 0}, "on_each_pair's_order": {"agree": 2, "disagree": 0, "too_close_to_tell": 1}, "mean_difference": 0.6, "mean_absolute_difference_as_percent_of_the_mean_size": 3.0, "mean_absolute_difference_in_changes_between_members_as_percent_of_their_mean_size": 15.0}, "PBEsol against r²SCAN+rVV10": {"on_each_member's_sign": {"agree": 3, "disagree": 0}, "on_each_pair's_order": {"agree": 2, "disagree": 0, "too_close_to_tell": 1}, "mean_difference": 1.03, "mean_absolute_difference_as_percent_of_the_mean_size": 5.1, "mean_absolute_difference_in_changes_between_members_as_percent_of_their_mean_size": 25.0}, "LDA against r²SCAN+rVV10": {"on_each_member's_sign": {"agree": 3, "disagree": 0}, "on_each_pair's_order": {"agree": 2, "disagree": 0, "too_close_to_tell": 1}, "mean_difference": -0.0333, "mean_absolute_difference_as_percent_of_the_mean_size": 1.8, "mean_absolute_difference_in_changes_between_members_as_percent_of_their_mean_size": 45.0}}}, {"quantity": "the tetragonal phase's static permittivity normal to the film, with its fourfold axis in the film's plane", "methods_and_checks": ["DFT, for one domain at 0 K, from structures that the learned potential PET-MAD proposed. Each functional has its own relaxations. Against measurements, the static permittivity of stress-free cells in r²SCAN+rVV10 had errors of −31 to +145% (8 values) in HfO2 and its alloys and −11 to +27% (6 values) in ZrO2 and its alloys."], "members": [{"member": "n = 1 (Hf31BaO63)", "note": "In every method the tetragonal cell has distorted with the cell's own period, and only 15 to 18% of the Hf and Zr that could have eight bonds keep them. That can halve its permittivity.", "r²SCAN+rVV10": 33.2, "PBEsol": 35.4, "LDA": 33.7}, {"member": "n = 2 (Hf30Ba2O62)", "note": "In every method the tetragonal cell has distorted with the cell's own period, and only 13 to 27% of the Hf and Zr that could have eight bonds keep them. That can halve its permittivity.", "r²SCAN+rVV10": 31.9, "r²SCAN": 33.8, "PBEsol": 34.4, "LDA": 31.3}], "agreement": {"margin": 0.3, "all methods": {"on_each_member's_sign": {"agree": 2, "disagree": 0}, "on_each_pair's_order": {"agree": 1, "disagree": 0}}, "PBEsol against r²SCAN+rVV10": {"on_each_member's_sign": {"agree": 2, "disagree": 0}, "on_each_pair's_order": {"agree": 1, "disagree": 0}, "mean_difference": 2.35, "mean_absolute_difference_as_percent_of_the_mean_size": 7.2, "mean_absolute_difference_in_changes_between_members_as_percent_of_their_mean_size": 23.1}, "LDA against r²SCAN+rVV10": {"on_each_member's_sign": {"agree": 2, "disagree": 0}, "on_each_pair's_order": {"agree": 1, "disagree": 0}, "mean_difference": -0.05, "mean_absolute_difference_as_percent_of_the_mean_size": 1.7, "mean_absolute_difference_in_changes_between_members_as_percent_of_their_mean_size": 84.6}}}]}